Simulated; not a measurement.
{"formula": "Y3Rh2PdSn3", "space_group": "P-62m", "property": "Bader charges", "method": {"name": "r²SCAN, with Bader's analysis of the density", "program": "our DFT code", "known_error": "In our tests on over 100 crystals, our DFT code's and VASP's mean charges of an element differed by 0.01 e in the median, and by about 0.3 e at most, in perchlorates, where our DFT code's match a calculation with all the electrons."}, "notes": ["A Bader charge is not an oxidation state: in a salt it's usually smaller, and in an alloy it also counts how the atoms share the space.", "Our own script averages the atoms' charges, and gives any maximum of the density on a bond between two like atoms of a non-metal or metalloid to those atoms.", "Electrons between the atoms, as in an electride, count as an atom's unless the density has a maximum there.", "The values leave out spin–orbit coupling."], "values": {"mean_charges_e": {"Y": 1.67, "Rh": -1.52, "Pd": -1.08, "Sn": -0.3}, "mean_basin_volumes_Å3": {"Y": 15.2, "Rh": 25.3, "Pd": 21.2, "Sn": 24.3}}, "structure": {"cell": {"a": 7.597, "c": 3.81}, "sites": [["Y", "3f", 0.405, 0, 0], ["Rh", "2d", "1/3", "2/3", 0.5], ["Pd", "1a", 0, 0, 0], ["Sn", "3g", 0.7328, 0, 0.5]], "relaxed_in": "r²SCAN", "starting_structure": "a calculated one from the Open Quantum Materials Database"}, "ground_state": {"method": "r²SCAN", "program": "our DFT code", "energy_above_hull_meV_per_atom": 22, "magnetic_order": "none"}, "run_times": {"this_property": ["Our DFT code, r²SCAN single point with Bader charges (9 atoms, 637 k-points): 29 s on 4 vCPUs (AMD EPYC)."]}}